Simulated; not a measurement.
{"formula": "CaPd5Ge2", "space_group": "Immm", "property": "Bader charges", "method": {"name": "r²SCAN, with Bader's analysis of the density", "program": "our DFT code", "known_error": "In our tests on over 100 crystals, our DFT code's and VASP's mean charges of an element differed by 0.01 e in the median, and by about 0.3 e at most, in perchlorates, where our DFT code's match a calculation with all the electrons."}, "notes": ["Sites are numbered by element in the order of the structure's list, and are given only where an element's atoms differ by 0.05 e or more.", "A Bader charge is not an oxidation state: in a salt it's usually smaller, and in an alloy it also counts how the atoms share the space.", "Our own script averages the atoms' charges, and gives any maximum of the density on a bond between two like atoms of a non-metal or metalloid to those atoms.", "Electrons between the atoms, as in an electride, count as an atom's unless the density has a maximum there."], "values": {"mean_charges_e": {"Ca": 1.45, "Pd": -0.39, "Ge": 0.26}, "charges_of_unlike_sites_e": {"Pd1": -0.31, "Pd2": -0.41}, "mean_basin_volumes_Å3": {"Ca": 14.1, "Pd": 18.8, "Ge": 15.3}}, "structure": {"cell": {"a": 3.887, "b": 7.158, "c": 9.944}, "sites": [["Ca", "2a", 0, 0, 0], ["Pd", "2d", 0.5, 0, 0.5], ["Pd", "8l", 0, 0.196, 0.3527], ["Ge", "4j", 0.5, 0, 0.2544]], "relaxed_in": "r²SCAN", "starting_structure": "a calculated one from the Alexandria database"}, "ground_state": {"method": "r²SCAN", "program": "our DFT code", "energy_above_hull_meV_per_atom": 28, "magnetic_order": "none"}, "run_times": {"this_property": ["Our DFT code, r²SCAN single point with Bader charges (8 atoms, 640 k-points): 31 s on 4 vCPUs (AMD EPYC)."]}}